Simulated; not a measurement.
{"formula": "CaNbPd6", "space_group": "P4/mmm", "property": "electric field gradients and quadrupole couplings", "method": {"name": "r²SCAN", "program": "our DFT code", "known_error": "In our tests on 74 crystals, 83 quadrupole couplings of various elements lay typically 10% from the measured ones, and within 25% four times in five, though small ones can be far off."}, "notes": ["The gradients are for atoms at rest. Vzz is the tensor's principal value of largest size. A coupling is the size of eQVzz/h, for the isotope's tabulated quadrupole moment Q (Stone, IAEA, INDC(NDS)-0833, 2021). A site's number counts its element's sites in the structure's order."], "caution": "Some of these results are doubtful; see the notes after them.", "structure": {"cell": {"a": 4.002, "c": 8.051}, "sites": [["Ca", "1a", 0, 0, 0], ["Nb", "1b", 0, 0, 0.5], ["Pd", "1c", 0.5, 0.5, 0], ["Pd", "1d", 0.5, 0.5, 0.5], ["Pd", "4i", 0, 0.5, 0.268]], "relaxed_in": "r²SCAN", "starting_structure": "a calculated one from the Alexandria database"}, "values": {"sites": {"Ca": {"Vzz_1e21_V_per_m2": 0.59, "asymmetry": 0.0, "isotope": "43Ca", "quadrupole_coupling_size_MHz": 0.58, "highest_NQR_line_MHz": 0.124}, "Nb": {"Vzz_1e21_V_per_m2": -1.3, "asymmetry": 0.0, "Vzz_axis": "along c", "isotope": "93Nb", "quadrupole_coupling_size_MHz": 10.1, "highest_NQR_line_MHz": 1.68}, "Pd1": {"Vzz_1e21_V_per_m2": -8.55, "asymmetry": 0.0, "isotope": "105Pd", "quadrupole_coupling_size_MHz": 136, "highest_NQR_line_MHz": 40.9}, "Pd2": {"Vzz_1e21_V_per_m2": -9.33, "asymmetry": 0.0, "isotope": "105Pd", "quadrupole_coupling_size_MHz": 149, "highest_NQR_line_MHz": 44.7}, "Pd3": {"Vzz_1e21_V_per_m2": -9.58, "asymmetry": 0.2, "isotope": "105Pd", "quadrupole_coupling_size_MHz": 153, "highest_NQR_line_MHz": 45.5}}}, "ground_state": {"method": "r²SCAN", "program": "our DFT code", "energy_above_hull_meV_per_atom": 0, "magnetic_order": "none"}, "notes_on_the_results": {"notes": ["By Löwdin's projections, Nb's d orbitals hold 4.00 electrons, and dxy + dx²−y² − (dxz + dyz)/2 − dz² is −0.06, with z along the axis of Vzz. These counts move charge from anions to cations, so they compare only between sites with like neighbours, and to about 0.03 electron. A positive imbalance makes Vzz more positive, but uneven p orbitals, which aren't counted, often outweigh it.", "The gradient at Pd1, Pd2 and Pd3 is what is left of large parts that cancel. In our repeats of gradients over 0.3 × 10²¹ V/m² that passed our other checks, our DFT code's and VASP's sizes differed by over a quarter at 3 of 36 sites of Pd and 12 of 55 of Pt.", "At Ca, Pd1, Pd2 and Pd3, a coarser mesh of k-points may change the gradient by up to a quarter, or by 0.04 × 10²¹ V/m² where it is small."]}, "run_times": {"this_property": ["Our DFT code, r²SCAN single point with electric field gradients (8 atoms, 3,072 k-points): 18 s on 16 vCPUs (Intel Xeon).", "Our DFT code, r²SCAN single point with electric field gradients (8 atoms, 1,440 k-points): 34 s on 4 vCPUs (AMD EPYC).", "Our DFT code, r²SCAN single point (8 atoms, 648 k-points): 22 s on 4 vCPUs (AMD EPYC).", "Together these used 8.5 vCPU-minutes."]}}